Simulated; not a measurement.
{"formula": "SiCl2", "space_group": "C2/c", "property": "orbital make-up of the electronic states", "method": {"name": "r²SCAN+rVV10, with Löwdin's projections of the states", "program": "our DFT code", "known_error": "In our tests on 61 crystals, our DFT code and VASP agreed within 0.05 eV on a centre and 1 point on a share nine times in ten, but another choice of orbitals often changes a share by 10 to 60% of itself, and typically moves a centre by 0.1 eV, or by 0.3 for an early metal's d and 0.7 for a metal's p."}, "notes": ["Our DFT code projects the states on free atoms' orbitals, made orthogonal by Löwdin's method, and our own script averages over energy, so counts and shares are approximate.", "A shell's centre is the mean energy of the middle 80% of its filled states, over all its element's atoms, and its marks are the means around their 10% and 90% points. Its count includes its share of the bonds, so a formally empty shell has one too.", "Energies are from the valence-band top, and states are counted down to −17 eV. A shell may have gaps between its marks, so its centre is a mean and needn't be a level. Weight in a distant band can pull a mark far out, and the centre too.", "The shares of the highest filled and the lowest empty state are means over any states that are degenerate with them. Those within 0.3 eV can differ, since a flatter band nearby can outweigh that state.", "The rest of the states lies in shells that aren't named, such as most elements' outer s, or in no orbital, as between the atoms.", "The remaining notes are on the crystal's structure and ground state.", "A real form can lie above another if it is made at high pressure or temperature. DFT can also misrank two forms, as r²SCAN puts rutile above anatase, and hcp Co above bcc.", "In a crystal of molecules, the gap in r²SCAN+rVV10 was typically 35 to 45% narrower than by G₀W₀ in our tests."], "structure": {"cell": {"a": 17.456, "b": 9.643, "c": 13.219, "beta": 110.49}, "sites": [["Si", "8f", 0.1177, 0.199, 0.4875], ["Si", "8f", 0.1459, 0.4046, 0.411], ["Si", "8f", 0.2173, 0.0285, 0.5023], ["Cl", "8f", 0.008, 0.1158, 0.3943], ["Cl", "8f", 0.0718, 0.439, 0.9271], ["Cl", "8f", 0.1173, 0.2509, 0.6376], ["Cl", "8f", 0.1294, 0.3745, 0.2514], ["Cl", "8f", 0.1957, 0.1415, 0.081], ["Cl", "8f", 0.2029, 0.0162, 0.845]], "relaxed_in": "r²SCAN+rVV10", "starting_structure": "a measured one from the Crystallography Open Database"}, "values": {"filled_shells": {"Si 3p": {"electrons_per_atom": 2.3, "centre_eV": null, "lower_mark_eV": null, "upper_mark_eV": -0.9}, "Cl 3p": {"electrons_per_atom": 5.3, "centre_eV": -3.08, "lower_mark_eV": -5.5, "upper_mark_eV": -1.8}}, "shares_within_0.3_eV_of_the_valence_band_top_percent": {"Cl 3p": 50, "Si 3p": 46, "the rest": 5}, "shares_within_0.3_eV_of_the_conduction_band_bottom_percent": {"Si 3p": 38, "Cl 3p": 25, "the rest": 37}, "shares_of_the_highest_filled_state_percent": {"Cl 3p": 51, "Si 3p": 45, "the rest": 4}, "shares_of_the_lowest_empty_state_percent": {"Si 3p": 39, "Cl 3p": 24, "the rest": 37}}, "ground_state": {"method": "r²SCAN+rVV10", "program": "our DFT code", "energy_above_hull_meV_per_atom": 92, "magnetic_order": "none"}, "notes_on_the_results": {"notes": ["Part of Si 3p lies far down, among the s bands, which pull its lower mark down to −15.3 eV, and can pull its centre too, which comes out at −5.34 eV, so neither is given as a value.", "The remaining notes are on the crystal's structure and ground state.", "Another structure of this formula, one from the Materials Project in space group Pnma, whose strongest bonds, judged by their lengths, form chains, lies 17 meV per atom below the crystal."]}, "run_times": {"this_property": ["Our DFT code, r²SCAN+rVV10 single point with density of states (36 atoms, 3×3×3 k-mesh, 245-point k-mesh for the density of states): 3.0 min on 16 vCPUs (Intel Xeon)."]}}